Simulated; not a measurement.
{"formula": "NiCu5Al6", "space_group": "Cmmm", "property": "optical response and colour of a metal", "method": {"name": "r²SCAN", "program": "dft", "known_error": "In our tests on 21 metals, its reflectance near 633 nm missed the measured one by 4 percentage points in the median, but by 19 to 28 in copper, TiN and AuAl₂, and in an earlier test by 38 in VN."}, "notes": ["The spectrum is that of independent particles, without local fields or spin–orbit coupling. The free electrons' damping isn't calculated, but taken as 0.1 eV. The transitions between bands are smeared by 0.1 eV, and their lifetimes, which would smooth peaks and dips, are left out.", "A reflectance is a flat surface's at normal incidence, and the colour is that of its mirror reflection in daylight. They and ε are means over polarisations. The film is free-standing and has that mean ε, and the sunlight is AM1.5G. The sphere is far smaller than the wavelength, and a value for a range is a mean over photon energy.", "r²SCAN puts the filled d bands of Cu too high, so any transitions from them begin too low, in a true metal by some tenths of an eV.", "The lowest plasmon is taken as the first energy at which ε₁ rises through zero with an ε₂ under 2, or under 5 if that zero is sharp. The strongest peak of energy loss can lie far higher. Over 8 eV ε₁ often grazes zero, so the plasmon can be many eV wide, and another zero could have counted. Its energy hasn't been tested against measurement."], "values": {"unscreened_plasma_energy_of_free_electrons_eV": 5.88, "least_unscreened_plasma_energy_over_polarisations_eV": 5.76, "polarisation_of_plasmon_and_onset": "none, as they are those of the mean ε", "lowest_plasmon_eV": 16.6, "interband_onset_eV": null, "reflectance_percent": {"450 nm": 70, "550 nm": 70, "633 nm": 69, "650 nm": 69}, "permittivity_at_633_nm": {"ε1": -12, "ε2": 35}, "interband_ε2": {"0.5 eV": 27, "0.75 eV": 26, "1 eV": 42, "1.25 eV": 36, "1.5 eV": 45, "2 eV": 34, "3 eV": 13, "5 eV": 6.4}, "plasmonic_quality_−ε1/ε2_at_633_nm": 0.34, "colour_CIELAB": {"L*": 87, "a*": 0, "b*": 0, "C*": 1}, "sunlight_absorbed_by_an_opaque_piece_percent": 31, "daylight_through_a_10_nm_film_percent": 13, "width_of_hyperbolic_range_eV": 0.0, "absorption_of_a_small_sphere_in_water_um2_per_um3": {"400 to 700 nm": 10, "700 to 1350 nm": 3.4}, "mean_interband_ε2_from_800_to_2500_nm": 35}, "structure": {"cell": {"a": 4.165, "b": 12.491, "c": 5.842}, "sites": [["Ni", "2a", 0, 0, 0], ["Cu", "2d", 0, 0, 0.5], ["Cu", "4i", 0, 0.3329, 0], ["Cu", "4j", 0, 0.331, 0.5], ["Al", "4l", 0, 0.5, 0.2457], ["Al", "8n", 0, 0.1641, 0.2463]], "relaxed_in": "r²SCAN", "starting_structure": "a calculated one from the Alexandria database"}, "ground_state": {"method": "r²SCAN", "program": "dft", "energy_above_hull_meV_per_atom": 47, "magnetic_order": "none"}, "notes_on_the_results": {"notes": ["The free electrons' plasma energy is 5.88 eV (6.0 along a, 5.9 along b and 5.8 along c). The mean ε₁ first rises through zero at 1.26 eV, but with an ε₂ of 37 that is too damped to count as a plasmon. The lowest zero that is sharp, or has little loss, is the plasmon at 16.60 eV.", "Up to 8 eV, the mean ε₂ of the transitions between bands has a local peak of 45 at 1.5 eV. It is already over 1 at 0.3 eV, the lowest energy that is looked at, so no onset is given. A clear window, in which it stays under 1 just above the plasmon, is looked for only where the plasmon lies under 5 eV.", "The absorption of a small sphere of it in water has no strong, clear peak between 0.5 and 5 eV, but rises to 84 μm² per μm³ by 5 eV. The sphere's plasmon needs ε₁ near −3.5 and a small ε₂.", "From 1.20 eV to 1.31 eV, ε₁ is negative for one polarisation and positive for another, and that is the widest of several such stretches. But to count as hyperbolic it has to be larger in size than ε₂ in both, and no such range is 0.05 eV wide. Within that stretch it comes nearest at 1.25 eV, where ε is −3.3 + 37i along a, −0.88 + 38i along b and 3.2 + 37i along c."]}, "run_times": {"this_property": ["r²SCAN single point with independent-particle optics (12 atoms, 384 k-points, 121 bands, k·p interpolation between the k-points): 2.0 min on 4 vCPUs (AMD EPYC)."]}}